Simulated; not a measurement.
{"formula": "CoCrS2", "space_group": "P-4m2", "property": "lattice thermal conductivity", "of": {"temperature_K": 600}, "method": {"name": "the phonons' Boltzmann equation with three-phonon, four-phonon and isotope scattering but none by electrons or spins, and wave-like tunnelling between branches, on forces from r²SCAN+rVV10", "program": "The DFT code, phono3py 4.13 and FourPhonon 1.3, with our own scripts for the force constants", "known_error": "In our test on six metals, against the lattice's part in published calculations that have the electrons' scattering, three came within 15% and three were about 2 to 4 times too high, and four carbides and nitrides that we checked for their high values were 4 to 9 times too high."}, "notes": ["The crystal is taken as perfectly ordered, and any mixing of its elements on one kind of site, as in a solid solution, would usually lower the conductivity, and greatly if their masses differ widely.", "The conductivity is a mean over directions, for the perfect lattice as it is at 0 K, whether or not that survives to this temperature.", "The force constants were fitted to the forces in 86 randomly displaced supercells, without the long-range forces of Born charges, which need a gap.", "Across weak bonds the value is the least sure: in three layered crystals, other random supercells moved it by 11 to 24%, and the ratio of the best direction to the worst by up to 37%.", "The forces are those of the antiferromagnetic state that was calculated, at 0 K. Heat that the spins carry is left out, and so is their scattering of phonons. That scattering would lower the lattice's part, above all where the spins are disordered.", "The strongest bonds set the cubic forces' share, which says little of a loosely held atom.", "The carriers' medians are weighted by the heat that each mode carries, and that of the free path needn't be the product of the other two. These medians follow whichever modes still carry the heat, so more scattering can raise them.", "The carriers' speed along a direction is only its part that way, and the figures that name no direction are of the mean.", "Branches are counted from the lowest at each wavevector.", "The phonons' mesh has 3,757 wavevectors, and a listed mode's share of the heat is that of all its equivalent wavevectors together. The modes nearest Γ also stand for the longer waves that the mesh misses, so their shares, and those of the lowest frequencies, depend on the mesh. The four-phonon rates are sampled at random, so the lifetime and share of a mode that is scattered mostly that way can be far off.", "Tunnelling between branches is in the conductivity, and is left out of the shares of the heat and of the medians.", "The grains' walls are taken to scatter every phonon. The values by axis within one grain include tunnelling.", "The heat capacity and the diffusivity too are the vibrations' alone.", "The supercells' electrons are smeared by 0.2 eV, which weakens any anomaly that comes from the Fermi surface.", "Wavevectors q are in the reciprocal axes of the conventional cell.", "The remaining notes are on the crystal's structure and ground state.", "Without a U, r²SCAN+rVV10 can turn an insulating sulfide or selenide with moments into a metal, as r²SCAN did GaV₄S₈ in our tests, though most such metals had no gap in HSE06 either.", "r²SCAN+rVV10 can give a metal moments that are too large, or that the real one lacks, and can choose the wrong order.", "r²SCAN puts the magnetic metals Cr, Fe and Co too low in energy beside many of their compounds, so this crystal's energy above the hull may be too high."], "caution": "The crystal's structure or ground state is in some doubt; see the notes after the results.", "values": {"conductivity_W_per_m_K": 10, "conductivity_by_axis_W_per_m_K": {"a": 14, "b": 14, "c": 1.4}, "isotopically_pure_conductivity_W_per_m_K": 10, "conductivity_in_100_nm_grains_W_per_m_K": 6.2, "conductivity_by_axis_within_one_100_nm_grain_W_per_m_K": {"a": 8.9, "b": 8.9, "c": 0.84}, "frequency_below_which_heat_is_carried_in_100_nm_grains_cm-1": {"50%": 68, "90%": 147}, "percent_of_heat_by_the_lowest_three_branches_in_100_nm_grains": 94, "lattice_thermal_diffusivity_mm2_per_s": 4.5, "isochoric_heat_capacity_MJ_per_m3_K": 2.24, "heat_carriers": {"median_free_path_nm": 48, "median_speed_km_per_s": 3.5, "median_lifetime_ps": 16, "percent_of_heat_capacity_that_carries_half_the_heat": 1.7}, "heat_carriers_along_the_best_direction": {"median_speed_km_per_s": 3.0, "median_lifetime_ps": 15, "percent_of_heat_capacity_that_carries_half_the_heat": 1.0}, "heat_carriers_along_the_worst_direction": {"median_speed_km_per_s": 1.1, "median_lifetime_ps": 23, "percent_of_heat_capacity_that_carries_half_the_heat": 0.37}, "frequency_below_which_heat_is_carried_cm-1": {"50%": 55, "90%": 132}, "percent_of_heat_by_frequency_cm-1": {"0 to 40": 23, "40 to 60": 31, "60 to 80": 18, "80 to 100": 8, "100 to 120": 8, "120 to 140": 5, "140 to 160": 3, "over 160": 5}, "percent_of_heat_by_branch": {"1": 18, "2": 35, "3": 42, "4": 1, "5": 1, "6": 1, "7 to 12": 1}, "modes_that_carry_the_most_heat": [{"branch": 3, "at": "q = (1/17, 1/17, 1/13)", "equivalent_wavevectors": 8, "frequency_cm-1": 44, "speed_km_per_s": 5.5, "lifetime_ps": 54, "percent_of_heat": 3.2}, {"branch": 3, "at": "q = (1/17, 0, 0)", "equivalent_wavevectors": 4, "frequency_cm-1": 25, "speed_km_per_s": 4.7, "lifetime_ps": 100, "percent_of_heat": 3.0}, {"branch": 3, "at": "q = (1/17, 0, 1/13)", "equivalent_wavevectors": 8, "frequency_cm-1": 27, "speed_km_per_s": 4.2, "lifetime_ps": 64, "percent_of_heat": 2.5}, {"branch": 3, "at": "q = (1/17, 1/17, 0)", "equivalent_wavevectors": 4, "frequency_cm-1": 43, "speed_km_per_s": 5.7, "lifetime_ps": 66, "percent_of_heat": 2.3}, {"branch": 2, "at": "q = (2/17, 1/17, 1/13)", "equivalent_wavevectors": 16, "frequency_cm-1": 34, "speed_km_per_s": 3.8, "lifetime_ps": 47, "percent_of_heat": 2.2}, {"branch": 2, "at": "q = (1/17, 0, 1/13)", "equivalent_wavevectors": 8, "frequency_cm-1": 23, "speed_km_per_s": 3.8, "lifetime_ps": 60, "percent_of_heat": 1.9}, {"branch": 2, "at": "q = (1/17, 0, 0)", "equivalent_wavevectors": 4, "frequency_cm-1": 21, "speed_km_per_s": 4.0, "lifetime_ps": 80, "percent_of_heat": 1.7}, {"branch": 2, "at": "q = (2/17, 1/17, 0)", "equivalent_wavevectors": 8, "frequency_cm-1": 33, "speed_km_per_s": 3.9, "lifetime_ps": 56, "percent_of_heat": 1.5}], "heat_capacity_weighted_anharmonic_linewidth_percent_of_frequency": 2.9, "that_linewidth_without_four_phonon_scattering_percent": 1.8, "cubic_forces_at_classical_thermal_displacements_percent_of_harmonic": 27, "four_phonon_percent_of_heat_carrying_phonons_scattering": 20, "tunnelling_percent_of_conductivity": 1}, "structure": {"cell": {"a": 3.764, "c": 5.053}, "sites": [["Co", "1a", 0, 0, 0], ["Cr", "1b", 0.5, 0.5, 0], ["S", "2g", 0, 0.5, 0.2491]], "relaxed_in": "r²SCAN+rVV10", "starting_structure": "a calculated one from the Alexandria database"}, "ground_state": {"method": "r²SCAN+rVV10", "program": "dft", "energy_above_hull_meV_per_atom": 213, "magnetic_order": "antiferromagnetic", "kind_of_order_is_decided_in_this_method": false}, "notes_on_the_results": {"notes": ["In r²SCAN+rVV10 the crystal has no gap, or one of under 0.1 eV. Heat that electrons carry, which is most of a good metal's, is left out, and so is their scattering of phonons. In our test, InAs, InSb and black phosphorus, whose calculated gaps are under 0.1 eV, came within 13% of their measured conductivities. Cu, TiC and θ-TaN came within 15% of the lattice's part in published calculations that have that scattering, but W was 4 times as high. Al was about 2 to 3.5 times as high as published even without it. TiN, HfN, TaC and NbC, which were checked for their high values, were 4 to 9 times as high as published lattice parts.", "The conductivity would be 33% higher without four-phonon scattering, and 9% lower in the relaxation-time approximation.", "Our own correction for the longest sound waves, which phono3py's mesh samples poorly, gives 7% of the conductivity.", "By the fitted force constants, the lowest optical mode at Γ is 184 cm⁻¹, moving the atoms mostly along c, with 62% of its kinetic energy on Co and 33% on Cr; and the lowest mode of the waves that double the cell, at Z, is 39 cm⁻¹, moving the atoms mostly perpendicular to c, with 35% of its kinetic energy on S, 35% on Co and 30% on Cr. Under 40 cm⁻¹ the fit can be off by tens of cm⁻¹, and can hide a weak instability. A mode can be low because its atoms are heavy, so these shares needn't show which atom is held most loosely.", "A separate calculation of its harmonic spectrum, by frozen waves, found no imaginary mode at its own wavevectors.", "The remaining notes are on the crystal's structure and ground state.", "The magnetic order is undecided, since the lowest states are too close to rank with confidence."]}, "run_times": {"this_property": ["Drawing of randomly displaced supercells: 1 s on 4 vCPUs (AMD EPYC).", "r²SCAN+rVV10 single point, 94 runs (spin-polarised): from 24 s (24 atoms, 45 k-points) to 1.9 min (40 atoms, 42 k-points) on 16 vCPUs, summing to 76 min.", "phono3py and FourPhonon, phonon Boltzmann transport with three-phonon scattering and randomly sampled four-phonon processes, after a fit of force constants to given forces (4 atoms, 3,757 three-phonon q-points): 2.4 min on 16 vCPUs (AMD EPYC).", "Together these used 21 vCPU-hours."]}}